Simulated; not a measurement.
{"formula": "Sc2GaGe", "space_group": "Amm2", "property": "relaxed structure and formation energy", "method": {"name": "r²SCAN", "program": "dft", "known_error": "On alloys and other crystals with few anions or none in our tests, it missed measured formation enthalpies by 0.05 eV per atom and volumes by 1.5% on average. Its competing phases and elements may have used one too. Put on one zero, their energies agreed within 0.13 meV per atom in nine of ten, but about one magnetic run in fifty ended in another state."}, "notes": ["A learned potential took the relaxation's first steps, and DFT finished it. No distortion of lower symmetry was looked for, except any that an order of spins or orbitals brings, so the crystal may be unstable against one.", "The hull is built from a list of measured and predicted phases of these elements, in the same method. Most of those were relaxed by a learned potential and then loosely by DFT, which in a few left the potential's cell as it was.", "In our tests the cohesive energies of 22 transition metals missed by 0.4 eV per atom on average, and a compound carries its elements' errors in proportion.", "The states at the Fermi level are averaged over about 0.1 eV.", "A label such as Sc1 counts that element's sites, in the structure's order."], "structure": {"cell": {"a": 3.801, "b": 4.049, "c": 10.104}, "sites": [["Sc", "2a", 0, 0, 0], ["Sc", "2b", 0.5, 0, 0.2755], ["Ga", "2a", 0, 0, 0.7224], ["Ge", "2b", 0.5, 0, 0.5542]], "relaxed_in": "r²SCAN", "before_relaxation": {"source": "a calculated one, made by putting other elements into a structure from the Materials Project or the Crystallography Open Database and relaxing it with the learned potential PET-OMat", "space_group": "Amm2", "cell": {"a": 3.822, "b": 4.078, "c": 10.128}, "sites": [["Sc", "2a", 0, 0, 0], ["Sc", "2b", 0.5, 0, 0.2734], ["Ga", "2a", 0, 0, 0.7222], ["Ge", "2b", 0.5, 0, 0.5514]]}}, "values": {"formation_energy_eV_per_atom": -0.826, "energy_above_hull_meV_per_atom": 1, "cohesive_energy_eV_per_atom": 4.52, "band_gap_eV": 0.0, "states_at_fermi_level_per_eV_per_atom": 0.61, "unenhanced_sommerfeld_coefficient_mJ_per_K2_per_mol_of_atoms": 1.44, "density_g_per_cm3": 4.96, "volume_Å3_per_atom": 19.44, "magnetic_order": "none", "dimensions_of_bonding": 3, "is_polar": true, "nearest_neighbours_Å": {"Ga–Ge": 2.55, "Sc–Ga": 2.8, "Sc–Ge": 2.82}, "neighbours": {"Sc1": "3 Ga (1 at 2.80 and 2 at 3.03 Å), 4 Ge at 2.83 Å and 6 Sc (2 at 3.37 and 4 at 3.59 Å)", "Sc2": "3 Ge (1 at 2.82 and 2 at 3.02 Å), 4 Ga at 2.83 Å and 6 Sc (2 at 3.37 and 4 at 3.59 Å)", "Ga": "2 Ge at 2.55 Å and 7 Sc (1 at 2.80, 4 at 2.83 and 2 at 3.03 Å)", "Ge": "2 Ga at 2.55 Å (96° apart) and 7 Sc (1 at 2.82, 4 at 2.83 and 2 at 3.02 Å)"}, "shortest_distances_of_other_pairs_Å": {"Ga–Ga": 3.8, "Ge–Ge": 3.8}, "lowest_mixture_of_other_formulas": [{"formula": "Sc11Ga2Ge8", "space_group": "I4/mmm", "share_of_atoms": 0.656, "formation_energy_eV_per_atom": -0.907, "structure_is_by_analogy": true}, {"formula": "ScGa", "space_group": "Cmcm", "share_of_atoms": 0.219, "formation_energy_eV_per_atom": -0.683, "structure_is_from": "the Materials Project"}, {"formula": "Sc3Ga5", "space_group": "Pnma", "share_of_atoms": 0.125, "formation_energy_eV_per_atom": -0.655, "structure_is_from": "the Materials Project"}], "energy_above_that_mixture_meV_per_atom": 1}, "notes_on_the_results": {"notes": ["The formation energy is relative to hcp Sc (ferromagnetic in r²SCAN, unlike the real metal; the moments lower it by about 40 meV per atom), α-Ga and diamond Ge.", "Another structure of this formula, one from OQMD in space group P2_1/m, lies 2 meV per atom above the crystal, which counts as a tie, and has nearly the same volume.", "No lower state came from starting with parallel or opposed spins."]}, "run_times": {"relaxation_and_ground_state": ["The learned potential PET-MAD, first guess at the structure, which DFT may not use (4 atoms): 14 s on 4 vCPUs (AMD EPYC).", "r²SCAN single point, 9 runs: from 8 s (4 atoms, 576 k-points, light settings) to 25 s (8 atoms, 288 k-points, spin-polarised, light settings) on 4 vCPUs (AMD EPYC), summing to 2.3 min.", "r²SCAN single point, 2 runs (8 atoms, 288 k-points, spin-polarised, light settings): 11 to 13 s each on 16 vCPUs (AMD EPYC).", "r²SCAN relaxation (4 atoms, 480 k-points, 5 steps): 15 s on 4 vCPUs (AMD EPYC).", "r²SCAN relaxation (4 atoms, 2,646 k-points, 5 steps): 23 s on 16 vCPUs (AMD EPYC).", "r²SCAN single point with band energies (4 atoms, 576 k-points, bands at 424 k-points): 25 s on 4 vCPUs (AMD EPYC).", "Together these used 25 vCPU-minutes."]}}